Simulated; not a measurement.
{"title": "Diffusion of Os through ordered Ti₂CN, by Ti vacancies", "series": ["Guests in ordered Ti₂CN, on the Ti site", "Os in conducting nitrides, on a metal's site"], "method": "Plane-wave PAW DFT in our DFT code, in a neutral periodic cell of the ideal crystal, of fixed size, at 0 K, with no zero-point energy or spin–orbit coupling. The learned potential PET-OMat-S 1.0 proposed starting structures, and gives none of the values. r²SCAN relaxed them with quicker settings: a 2×2×2 k-mesh, a smearing of 0.2 eV, coarser grids, larger cores for a host's late metals, and plane waves that fade out around 390 eV. r²SCAN's energies are single points at those structures, on a 6×6×6 mesh (interpolated from a coarser one) with that cutoff at 570 eV and a search for lower electronic and magnetic states, and are extrapolated from a smearing of 0.1 eV to none. PBEsol, RPBE and optB86b-vdW gave single points on the coarse mesh, with spin only where r²SCAN has moments and with those structures stretched to each one's own lattice, and take r²SCAN's correction for the mesh.", "search": "The potential found 24 forms and tried 101 paths between them. r²SCAN then made 15 relaxations, screened the saddles that could matter by single points, and made 18 climbing-image elastic bands, from bent starts. No saddle's vibrations were calculated. The search allows one vacancy, within 5.4 Å of the guest, and at most one host atom on a wrong site, so it leaves out clusters of vacancies. This is diffusion through the perfect lattice, while in a real film grain boundaries are often much faster.", "definitions": "The migration barrier is the highest saddle of the lowest path found on which the guest can travel without end, over the defect's lowest form. The pair has to travel as a whole, so the vacancy must also get round the guest, or leave it and come back. A binding energy is positive where the two attract. The activation energies are the highest saddle over the lone guest on its site, with and without the cost of making the vacancy, and hold at low temperature while few guests are paired. But where a vacancy costs less than the binding energy, most guests on these sites are paired in equilibrium, so the one with equilibrium vacancies counts from the pair, and equals the migration barrier. Clusters aren't allowed for. A guest that prefers another sort of site has to pay that difference too. A removed host atom joins its own pure element (hexagonal close-packed Ti; diamond; N₂ gas), so energies for different sites aren't for one equilibrium. A relaxation volume is by how much the defect would swell the crystal at a fixed shape (which the bulk modulus also assumes), and directions are on the conventional cell's three axes.", "known_errors": "Against measurements, the main method's activation energies with equilibrium vacancies, taken at a pure element's chemical potential or midway between the two and not at these records' narrower limits, were 51% off on average (2.25 eV, and at worst 101% too high, for Mo in MoSi₂) for 10 cases in TiC, ZrC, NbC, NiAl, MoSi₂, TiSi₂, CoSi₂ and TiN, and 9 were too high. That misses our mark for the values. The other functionals erred alike. The cell's size and the search's limits explain a part. The rest, which wasn't tested, is probably that real samples are off stoichiometry, and diffuse by clusters of defects or along boundaries. So diffusion in a real film may be many decades faster. The barrier wasn't checked apart from the other terms. In tests, a final mesh 1.6 times as dense moved 9 barriers by 0.01 eV on average (0.4% of their size, and 0.03 eV at most), and 21 vacancies' formation energies by 0.03 eV on average (1.4% of their size, and 0.13 eV at most). Cells of twice the size moved 14 barriers by 0.09 eV on average (3.0% of their size, and 0.39 eV at most), and 12 vacancies' formation energies by 0.07 eV on average (2.3% of their size, and 0.29 eV at most). VASP in our DFT code's place moved 7 barriers by 0.01 eV on average (0.3% of their size, and 0.02 eV at most), and 4 vacancies' formation energies by 0.01 eV on average (0.3% of their size, and 0.02 eV at most). The search can miss a lower path or form. Of 53 routes that a test searched again, twice as hard and with other potentials, 4 ended with a saddle or a resting form over 0.1 eV lower, and 2 with one that much higher, by up to 23% of the barrier. Binding energies are less sure in proportion. The denser mesh moved 7 of them by 0.03 eV on average (9% of their size, and 0.06 eV at most), and the larger cells moved 10 by 0.04 eV (10%, and 0.14 eV at most).", "host": {"name": "ordered Ti₂CN", "structure": "rock salt with C and N in the γ-LiFeO₂ order, as a model of the random alloy", "space_group": "I4_1/amd (141)", "r²SCAN lattice constants, Å": [4.272, 4.272, 8.582], "r²SCAN bulk modulus, GPa": 280, "supercell": "128 sites, at least 12.08 Å from their images", "formation energy, eV per atom": {"r²SCAN": -1.54, "PBEsol": -1.47, "RPBE": -1.24, "optB86b-vdW": -1.49}, "r²SCAN mean Bader charges, e": {"Ti": 1.83, "C": -1.9, "N": -1.76}}, "values": {"migration barrier, eV": {"r²SCAN": 4.21, "PBEsol": 4.37, "RPBE": 3.92, "optB86b-vdW": 4.25}, "vacancy's formation energy, eV": {"against pure Ti": {"r²SCAN": 5.65, "PBEsol": 6.03, "RPBE": 5.2, "optB86b-vdW": 5.8}}, "activation energy with equilibrium vacancies, eV": {"against pure Ti": {"r²SCAN": 9.46, "PBEsol": 9.97, "RPBE": 8.71, "optB86b-vdW": 9.64}}, "binding energy of the lowest pair, eV": {"r²SCAN": 0.4, "PBEsol": 0.43, "RPBE": 0.42, "optB86b-vdW": 0.41}, "activation energy at a fixed concentration of vacancies, eV": {"r²SCAN": 3.81, "PBEsol": 3.94, "RPBE": 3.51, "optB86b-vdW": 3.84}, "r²SCAN binding energy of a pair 5.25 Å apart, partly with the quicker settings, eV": 0.05, "the path's highest hop that moves the guest": {"in which": "the guest moves 3.05 Å", "its top over the lowest pair, eV": {"r²SCAN": 3.83, "PBEsol": 3.92, "RPBE": 3.62, "optB86b-vdW": 3.8}}, "directions": "That barrier is for travel along [1 0 0] or any equivalent. A vacancy that goes further than 5.4 Å from the guest wasn't tried, and might open more directions at that barrier.", "migration barrier in all three dimensions (an upper bound), eV": {"r²SCAN": 4.45, "PBEsol": 4.51, "RPBE": 4.1, "optB86b-vdW": 4.37}, "agreement": "r²SCAN, PBEsol, RPBE and optB86b-vdW put the migration barrier from 3.92 to 4.37 eV, a spread of 11% of r²SCAN's value."}, "rates": {"about": "Each is log₁₀ of a rate in s⁻¹, as ν exp(−E/kT) with that functional's energy. ν is 7.1 THz, the frequency in a sine-shaped well of the limiting hop's r²SCAN height, length and mass. That leaves out the entropy and the number of equivalent hops, which can add two or more decades, and an error of 0.1 eV is 0.75 decades at 400 °C.", "one pair's passages over the highest saddle": {"100 °C": {"r²SCAN": -44.0, "PBEsol": -46.2, "RPBE": -40.1, "optB86b-vdW": -44.6}, "400 °C": {"r²SCAN": -18.7, "PBEsol": -19.9, "RPBE": -16.5, "optB86b-vdW": -19.0}, "800 °C": {"r²SCAN": -6.9, "PBEsol": -7.7, "RPBE": -5.6, "optB86b-vdW": -7.1}}}, "the lowest form, in r²SCAN": {"form": "The guest is on a site of Ti, 0.19 Å from its centre. Empty site: Ti (2.8 Å from the guest).", "guest's nearest atoms' distances, Å": {"C": [1.99, 2.11, 2.18], "N": [2.15, 2.15, 2.37]}, "guest's Bader charge, e": 1.01, "guest's Bader volume, Å³": 13.2, "guest's moment, μB": 0.0, "relaxation volume, Å³": -2.0, "atoms around the guest (x y z from it, Å)": "C 0.00 -0.02 1.99; C 0.00 2.10 -0.26; N -2.14 -0.04 -0.19; N 2.14 -0.04 -0.19; C 0.00 -2.17 -0.20; N 0.00 -0.04 -2.37; Ti -2.11 0.02 1.94; Ti 2.12 0.02 1.94; Ti 0.00 -2.19 1.91; Ti -2.08 2.07 -0.17; Ti 2.08 2.07 -0.17; Ti -2.13 -2.16 -0.22; Ti 2.13 -2.16 -0.22; Ti 0.00 2.08 -2.36; Ti 0.00 -2.16 -2.34; Ti -2.13 -0.03 -2.39; Ti 2.13 -0.03 -2.39"}, "the highest saddle, in r²SCAN": {"on a hop in which": "an atom of Ti moves 2.84 Å", "that atom's nearest atoms' distances, Å": {"N": [1.85, 2.2], "C": [1.91, 2.11]}, "guest's nearest atoms' distances, Å": {"C": [2.0, 2.07, 2.22], "N": [2.07, 2.22, 2.46], "Ti": [2.53]}, "guest's Bader charge, e": 0.86, "guest's Bader volume, Å³": 13.0, "guest's moment, μB": 0.0, "relaxation volume, Å³": 5.5, "atoms around the guest (x y z from it, Å)": "C 0.16 -0.14 1.99; N -2.05 -0.13 -0.21; C 0.16 2.05 -0.22; C 0.26 -2.19 -0.24; N 2.19 -0.25 -0.26; N -0.07 0.10 -2.45; Ti 1.11 -1.23 -1.91; Ti -1.96 1.98 -0.24; Ti 0.18 2.02 1.93; Ti -1.99 -0.16 1.97; Ti 0.17 -2.30 1.89; Ti -1.93 -2.26 -0.33; Ti 2.32 -0.17 1.91; Ti 2.29 1.94 -0.31; Ti 0.18 2.04 -2.38; Ti -2.02 -0.15 -2.43; N -1.96 1.98 1.94; Ti 2.45 -2.44 -0.13"}, "path": {"about": "Energies here are r²SCAN's with the quicker settings, over form A, which is the lowest with the final ones. These hops can be repeated without end, and each round advances the guest by 2.14 Å along [1 0 0] on average.", "forms": {"A": {"energy, eV": 0.0, "form": "The guest is on a site of Ti, 0.19 Å from its centre. Empty site: Ti (2.8 Å from the guest)."}, "B": {"energy, eV": -0.03, "form": "The guest is on a site of Ti, 0.17 Å from its centre. Empty site: Ti (2.9 Å from the guest)."}, "C": {"energy, eV": 0.13, "form": "The guest is on a site of Ti, 0.13 Å from its centre. Empty site: Ti (3.0 Å from the guest)."}, "D": {"energy, eV": 0.18, "form": "The guest is on a site of Ti, 0.14 Å from its centre. Empty site: Ti (3.1 Å from the guest)."}, "E": {"energy, eV": 0.19, "form": "The guest is on a site of Ti, 0.12 Å from its centre. Empty site: Ti (3.0 Å from the guest)."}}, "hops": [{"from": "B", "to": "C", "in which": "an atom of Ti moves 2.86 Å", "top, eV": 3.76}, {"from": "C", "to": "D", "in which": "an atom of Ti moves 2.91 Å", "top, eV": 4.11}, {"from": "D", "to": "E", "in which": "an atom of Ti moves 2.84 Å", "top, eV": 4.16}, {"from": "E", "to": "D", "in which": "an atom of Ti moves 2.84 Å", "top, eV": 4.16}, {"from": "D", "to": "D", "in which": "the guest moves 3.05 Å", "top, eV": 3.81}, {"from": "D", "to": "C", "in which": "an atom of Ti moves 2.91 Å", "top, eV": 4.11}, {"from": "C", "to": "B", "in which": "an atom of Ti moves 2.86 Å", "top, eV": 3.76}]}, "run_times": ["r²SCAN relaxation of the perfect supercell, in our DFT code (128 atoms): 63 s on 16 vCPUs (AMD EPYC).", "r²SCAN single points at the full cutoff, on the fine mesh with a search for lower electronic states, and on the coarse mesh, in our DFT code, 8 runs (127 to 128 atoms): 30 to 55 s each on one H100.", "single points in PBEsol, RPBE, optB86b-vdW, in our DFT code, 4 runs (127 to 128 atoms): 10 to 69 s each on one H100.", "relaxations of a reference crystal or molecule in each functional, in our DFT code, 10 runs (2 to 8 atoms): 7 to 167 s each on 8 vCPUs (AMD EPYC).", "a search for forms and paths with the learned potential PET-OMat-S 1.0, which only proposes structures (127 atoms): 1,166 s on 8 vCPUs (AMD EPYC).", "a stretch of the search for the lowest path, which is many r²SCAN relaxations and elastic bands, in our DFT code (127 atoms): 848 s on one H100.", "a search for single sites' forms with the learned potential PET-OMat-S 1.0, which only proposes structures, 2 runs (127 to 128 atoms): 49 to 212 s each on 4 vCPUs (Intel Xeon).", "r²SCAN relaxations of one site, in our DFT code, 2 runs (127 to 128 atoms): 221 to 420 s each on 8 vCPUs (AMD EPYC, AMD EPYC 9755)."]}